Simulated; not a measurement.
{"step": "NH3* → NH2* + H*", "face": "HfSi(210)", "about": "Part of a network of reactions for the thermal atomic layer deposition of HfSi on itself. The slab was cut from the crystal at rev-vdW-DF2's lattice (a = 6.878, b = 3.778, c = 5.234 Å), and is 6.0 Å thick, with its lowest 42% of atoms held and Si outermost. In rev-vdW-DF2 it had the lowest surface energy of 39 endings of 9 low-index faces that aren't polar, each in its smallest cell, at chemical potentials midway between those of the film's equilibria with its two neighbouring solids. In rev-vdW-DF2's tests of this slab with Cl, CO and an adatom, a finer k-mesh than the energies' moved an energy of adsorption by up to 0.004 eV (0.2%), a wider cell (where the site was the same) by 0.009 eV (0.5%), and more held layers by 0.07 eV (4.1%), where the percentages are of those energies' mean size.", "method": "Plane-wave PAW DFT in our DFT code. rev-vdW-DF2 made the structures and vibrations, from starts that learned potentials proposed, and r²SCAN+rVV10, optB88-vdW and RPBE are single points on those structures. optB88-vdW is close kin to rev-vdW-DF2, so their agreement shows little, and RPBE has no dispersion, so it binds large fragments too weakly. A star marks what is adsorbed. Each fragment is alone in its cell on a clean face, where a film that grows is crowded and rough. Energies are electronic, with no zero-point energy unless they say so. The slab is Hf24Si24, with its lowest 20 atoms held, in a cell of 1.07 nm² by 22.5 Å, with a dipole correction. Its k-mesh is 2×2 shifted for structures and 3×3 for energies, which are extrapolated from a Gaussian smearing of 0.2 eV. Each energy had a search for lower electronic states. rev-vdW-DF2's also tested for a magnet, and the other methods have spin only where it found one. Wavenumbers are with the slab held still, so by the reduced mass the stretch of a bond to one of its atoms is too low, by up to about half where that atom is much the lighter. Reactants and products are each at their lowest found, and apart, from runs that aren't among those timed here. Free molecules and solids were relaxed in rev-vdW-DF2 too, in cells and meshes of their own, and each method has one cutoff for them and the slab. Atoms count as bonded within 1.22 times the sum of their covalent radii plus 0.1 Å, and hollows of different stacking aren't told apart.", "search": "The learned potential PET-MAD began 18 scans and 40 guesses with the bonds half made, and refined the lowest, which it also tried at 24 other places. Another learned potential climbed from 32 copies of the lowest tops. DFT tried 4 of the lowest paths, and a lower one may exist. Moves between sites and conformers are taken to be faster than the step. One calculator jumped between all these structures, which is the likely cause of any warning on its trajectory's energy.", "known_errors": ["Against 15 barriers of small molecules on Ru, Rh, Ir and NiAl, derived from measurements (three are those of functionals that match molecular beams, one of them RPBE), the mean absolute error was 0.41 eV (46% of the mean size) in rev-vdW-DF2, 0.50 (55%) in r²SCAN+rVV10, 0.35 (39%) in optB88-vdW and 0.16 (18%) in RPBE. On average rev-vdW-DF2 put the 7 from the gas 0.56 eV (77%) too low, the 5 splittings on the surface 0.29 eV (31%) too low and the 3 recombinations 0.28 eV (22%) too high. In rev-vdW-DF2, 29 differences between them of over 0.2 eV (0.87 on average) were 58% off, and 86% had the right sign. So rev-vdW-DF2 missed our pass mark (0.2 eV and 25%, with differences under 50% off and 85% right in sign). RPBE met it. Trends between faces are barely tested. No measured case had a halogen, a precursor or a large ligand, or was on Mo or a silicide.", "A random 162 steps were searched again on PET-MAD alone, about three times as hard and from another seed. In rev-vdW-DF2 its top was over 0.1 eV lower (about 14% of a typical barrier) in 24, and that much higher in 11. Only 10 of the lower ones were converged saddles that lead to the products, and those were at most 0.5 eV lower.", "As a test of the program alone, VASP made r²SCAN+rVV10 single points on the same structures for 1099 steps of smaller fragments without spin. Its barriers differed from our DFT code's by a mean 0.004 eV (0.6% of their mean size), and by at most 0.03."], "outcome": "The top is a saddle that was converged on DFT's forces, with a negative curvature along its mode. DFT relaxations from its two sides gave the structures before and after it. Those could stop at 0.05 eV/Å, so either may be a shelf and no true minimum.", "top_above_the_reactants_eV": {"rev-vdW-DF2": 1.18, "r²SCAN+rVV10": 1.28, "optB88-vdW": 1.21, "RPBE": 1.27, "range": "0.10 eV, 8% of their mean size (0.10 eV without RPBE)"}, "top_above_the_free_molecule_eV": {"rev-vdW-DF2": -0.13, "r²SCAN+rVV10": -0.15, "optB88-vdW": -0.11, "RPBE": 0.38, "range": "0.53 eV, 275% of their mean size (0.04 eV without RPBE)", "signs": "differ, but only by RPBE's"}, "reaction_energy_eV": {"rev-vdW-DF2": 0.23, "r²SCAN+rVV10": 0.3, "optB88-vdW": 0.23, "RPBE": 0.52, "range": "0.29 eV, 91% of their mean size (0.07 eV without RPBE)", "signs": "agree"}, "rates": {"about": "By transition-state theory, at kT/h over the highest in free energy of the top and the two sides, with no tunnelling, diffusion or count of equivalent paths. Where two fragments meet, a constant is per site, and is to be multiplied by both coverages. The adsorbate's atoms vibrate harmonically on a rigid slab, with imaginary modes and those under 50 cm⁻¹ raised to that, which understates the entropy of what is loosely bound.", "°C": [200, 300, 400], "forward": {"rev-vdW-DF2_zero_point_change_to_the_top_eV": -0.21, "rev-vdW-DF2_prefactor_over_the_top_at_300_°C_per_s": "1.2e+12", "log10_rate_constant_per_s": {"rev-vdW-DF2": [1.7, 3.5, 4.8], "r²SCAN+rVV10": [0.6, 2.7, 4.1], "optB88-vdW": [1.4, 3.3, 4.6], "RPBE": [0.7, 2.7, 4.1], "range": [1.1, 0.8, 0.7], "range_without_RPBE": [1.1, 0.8, 0.7]}}, "backward": {"rev-vdW-DF2_zero_point_change_to_the_top_eV": -0.06, "rev-vdW-DF2_prefactor_over_the_top_at_300_°C_per_s": "2.1e+13", "log10_rate_constant_per_s": {"rev-vdW-DF2": [3.7, 5.5, 6.7], "r²SCAN+rVV10": [3.5, 5.3, 6.5], "optB88-vdW": [3.4, 5.2, 6.5], "RPBE": [5.8, 7.2, 8.2], "range": [2.4, 2.0, 1.7], "range_without_RPBE": [0.3, 0.3, 0.2]}}, "from_the_gas": {"about": "Of an ideal gas that is trapped at every collision, and then either leaves or takes this step, on 15 sites a nm².", "collisions_per_site_and_s_at_10_Pa": [20000.0, 18000.0, 16000.0], "log10_chance_per_collision": {"rev-vdW-DF2": [-0.7, -0.9, -1.1], "r²SCAN+rVV10": [-0.5, -0.8, -1.0], "optB88-vdW": [-0.8, -1.1, -1.3], "RPBE": [-6.0, -5.4, -4.9], "range": [5.5, 4.6, 3.9], "range_without_RPBE": [0.3, 0.3, 0.3]}}}, "in_rev-vdW-DF2": {"apart": {"NH3*": "N to 1 Hf", "H*": "H to 2 Hf", "NH2*": "N to 2 Hf"}, "along_the_path": {"before": {"eV_against_the_top_on_the_structures_mesh": -1.18, "parting_N1–H3_Å": 1.02, "bonded": "N to 1 Hf"}, "top": {"eV_against_the_top_on_the_structures_mesh": 0.0, "parting_N1–H3_Å": 1.52, "bonded": "N to 1 Hf; H to 1 Hf"}, "after": {"eV_against_the_top_on_the_structures_mesh": -0.77, "parting_N1–H3_Å": 2.5, "bonded": "N to 1 Hf; H to 2 Hf"}}, "at_the_top": {"bonds_to_the_slab_Å": {"N1–Hf(s)": [2.15], "H3–Hf(s)": [2.03]}, "own_bonds_Å": {"N1–H2": 1.02, "N1–H4": 1.02}, "bader_charge_e": -0.52, "bader_charges_e": {"N1": -1.13, "H2": 0.37, "H3": -0.11, "H4": 0.36}, "work_function_eV": {"clean": 4.4, "with_it": 4.09}, "d_band_centre_of_the_bonded_atoms_when_clean_eV": 1.36, "largest_move_of_a_slab_atom_Å": 0.22, "wavenumbers_cm-1": "1225i 146 172 391 471 522 638 840 1314 1491 3391 3491", "structure_Å": "N1 0.00 0.00 1.81; H2 -0.83 -0.09 2.39; H3 -0.38 -1.03 0.75; H4 0.82 -0.30 2.34; Hf(s) 0.10 0.68 -0.23"}}, "notes": ["No barrier was sought between the gas and its adsorbed state."], "run_times": ["a search for a fragment's poses with the learned potential PET-MAD (52 atoms): 248 s on 16 vCPUs (Intel Xeon).", "a search for a step's saddles with the learned potential PET-MAD (52 atoms): 727 s on 16 vCPUs (Intel Xeon).", "rev-vdW-DF2 search for a saddle and its ends in our DFT code, with the learned potential PET-MAD choosing the steps, 2 runs (52 atoms): 236 to 1,101 s each on 16 vCPUs (AMD EPYC, Intel Xeon).", "rev-vdW-DF2 relaxation of a slab in our DFT code (48 atoms): 69 s on 16 vCPUs (Intel Xeon).", "rev-vdW-DF2 single point on a slab in our DFT code, with a search for lower electronic states, 3 runs (48 to 52 atoms): 25 to 300 s each on 16 vCPUs (Intel Xeon).", "r²SCAN+rVV10 single point on a slab in our DFT code, with a search for lower electronic states, 2 runs (48 to 52 atoms): 90 to 149 s each on 16 vCPUs (AMD EPYC, Intel Xeon).", "optB88-vdW single point on a slab in our DFT code, with a search for lower electronic states, 2 runs (48 to 52 atoms): 50 to 140 s each on 16 vCPUs (AMD EPYC, Intel Xeon).", "RPBE single point on a slab in our DFT code, with a search for lower electronic states, 2 runs (48 to 52 atoms): 24 to 65 s each on 16 vCPUs (AMD EPYC, Intel Xeon).", "searches for saddles and their ends with a learned potential, and not DFT (52 atoms): 17 s on one shared H100.", "rev-vdW-DF2 force constants of an adsorbate by finite differences in our DFT code (52 atoms): 247 s on 16 vCPUs (AMD EPYC)."]}